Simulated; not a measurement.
{"formula": "LaAgPoS", "space_group": "R-3m", "property": "refractive index and optical absorption", "method": {"name": "r²SCAN+rVV10 by independent particles, moved to HSE06's gap, without excitons, local fields, phonons or spin–orbit coupling", "program": "dft", "known_error": "In our tests on 54 crystals with direct gaps over 1.2 eV, it missed the refractive index measured below the gap by 3% on average, while Abbe numbers were about a quarter too high, and absorption near the edge was often only half the measured."}, "notes": ["If p, d or f levels of Po form a band edge, spin–orbit coupling mixes them, which can shrink the spread between polarisations. r²SCAN+rVV10 misplaces the f levels of La, so the transitions from or to them are unreliable.", "The onsets share the error of HSE06's gap. We have no test against measurement on compounds of Po or At, and in our tests on 56 of Tl, Pb or Bi, HSE06 without spin–orbit coupling missed the measured gap by 0.5 eV on average, and was usually too wide.", "The remaining notes are on the crystal's structure and ground state.", "Nearly all the compounds of Po from which the hull is built are copies of like elements' compounds, so a missing competing phase is likelier than usual.", "Without spin–orbit coupling, the gap in r²SCAN+rVV10 of a compound of Pb, Bi or Po can be far wider than the real one, as it is in PbTe and Bi₂Te₃.", "With spin–orbit coupling a gap in r²SCAN+rVV10 is usually too narrow, so it needn't be nearer the real one than the gap without."], "caution": "Some of these results are doubtful; see the notes after them.", "values": {"refractive_index_at_long_wavelengths": 2.96, "electronic_permittivity": 8.76, "refractive_index_at_589_nm": 3.63, "refractive_index_at_589_nm_by_polarisation": {"across c": 3.66, "along c": 3.56}, "birefringence_at_long_wavelengths": 0.038, "birefringence_at_589_nm": 0.098, "abbe_number": null, "onset_of_direct_absorption_at_1_per_μm_eV": 2.04, "onset_above_band_gap_eV": 0.13, "onset_of_direct_absorption_at_10_per_μm_eV": 2.44, "direct_absorption_at_589_nm_per_μm": 2.2, "efficiency_of_an_ideal_solar_cell_0.5_μm_thick_by_direct_absorption_percent": 20.0}, "structure": {"cell": {"a": 4.73, "c": 35.89}, "sites": [["La", "6c", 0, 0, 0.1159], ["Ag", "6c", 0, 0, 0.3087], ["Po", "6c", 0, 0, 0.3899], ["S", "6c", 0, 0, 0.1964]], "relaxed_in": "r²SCAN+rVV10", "starting_structure": "a guess, made by putting other elements into another crystal's structure, with its cell estimated from like compounds, by learned potentials and a fit to DFT's volumes"}, "ground_state": {"method": "r²SCAN+rVV10", "program": "dft", "energy_above_hull_meV_per_atom": 56, "magnetic_order": "none"}, "notes_on_the_results": {"notes": ["Every transition is moved up by 0.35 eV, which makes the least direct gap 2.02 eV, as in HSE06. The band gap in HSE06 is 1.91 eV, and without phonons nothing is absorbed between the two.", "The transition across r²SCAN+rVV10's least direct gap, at Γ, is allowed: its Kane energy 2|p|²/m is 3.43 eV, as a mean over polarisations (5.1 across c and 0.00 along c). That is summed over the 2 transitions within about 0.03 eV of the lowest.", "Some polarisation reaches 1 per μm at 2.03 eV, and at 2.29 eV all of them do, a spread of 0.26 eV. By axis, it is first reached at 2.03 eV across c and 2.29 eV along c.", "Up to 9 eV, the mean ε₂, smoothed by 0.1 eV, has peaks of 12 at 3.2 eV and 11 at 5.4 eV.", "Light of 589 nm lies above the direct gap, so the index there is the real part of a complex one, which we haven't tested and which can change fast with the wavelength. The mean index rises by 0.7120 from 656 to 486 nm, for an Abbe number of 3.7, which doesn't count, since the crystal absorbs at or near those wavelengths.", "Sunlight (AM1.5G) offers 16.6 mA/cm² above the band gap of 1.91 eV, of which a film 500 nm thick on a mirror, with no reflection at its front, absorbs 13.5 by direct transitions. With only the radiative loss of a perfect absorber with that gap, a film's efficiency would be 20.0%.", "Spin–orbit coupling, which is left out, narrows the least direct gap by 0.60 eV, and may move the onsets by as much. The absorption at 589 nm could then be much stronger. A solar cell's efficiency could be far from this one."]}, "run_times": {"this_property": ["HSE06 single point with band energies (8 atoms, 100 k-points, bands at 3 k-points): 72 s on 16 vCPUs (Intel Xeon).", "r²SCAN+rVV10 single point with independent-particle optics, 2 runs (8 atoms, 100 k-points): 36 s (1 k-point for the optics, 40 empty bands) and 6.0 min (66 empty bands, k·p interpolation between the k-points) on 4 vCPUs (Intel Xeon).", "Together these used 46 vCPU-minutes."]}}